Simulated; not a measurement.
{"formula": "CsYSe3O8", "space_group": "P-1", "property": "refractive index and optical absorption", "method": {"name": "r²SCAN by independent particles, moved to HSE06's gap, without excitons, local fields, phonons or spin–orbit coupling", "program": "dft", "known_error": "In our tests on 54 crystals with direct gaps over 1.2 eV, it missed the refractive index measured below the gap by 3% on average, while Abbe numbers were about a quarter too high, and absorption near the edge was often only half the measured."}, "notes": ["Local fields, which are strong in a molecule or a molecular ion, would lower the index most along its bonds, and can halve the birefringence.", "The remaining notes are on the crystal's structure and ground state.", "The gap in r²SCAN is typically 20 to 30% too narrow, by our tests."], "structure": {"cell": {"a": 7.216, "b": 7.392, "c": 10.026, "alpha": 71.14, "beta": 71.73, "gamma": 65.13}, "sites": [["Cs", "2i", 0.1308, 0.1512, 0.5676], ["Y", "1a", 0, 0, 0], ["Y", "1h", 0.5, 0.5, 0.5], ["Se", "2i", 0.1158, 0.4955, 0.8238], ["Se", "2i", 0.4048, 0.9515, 0.1932], ["Se", "2i", 0.477, 0.3549, 0.1856], ["O", "2i", 0.0584, 0.2806, 0.8611], ["O", "2i", 0.1799, 0.5408, 0.6389], ["O", "2i", 0.1917, 0.9634, 0.1521], ["O", "2i", 0.2924, 0.8332, 0.8481], ["O", "2i", 0.3035, 0.2044, 0.2298], ["O", "2i", 0.3523, 0.4042, 0.8686], ["O", "2i", 0.3787, 0.8234, 0.3669], ["O", "2i", 0.4429, 0.3526, 0.3595]], "relaxed_in": "r²SCAN", "starting_structure": "a guess, made by putting other elements into another crystal's structure, and relaxing or resizing it with learned potentials"}, "values": {"refractive_index_at_long_wavelengths": 1.83, "electronic_permittivity": 3.35, "refractive_index_at_589_nm": 1.86, "refractive_index_at_589_nm_by_polarisation": {"at 54° from a": 1.81, "at 24° from c": 1.84, "at 28° from b": 1.94}, "birefringence_at_long_wavelengths": 0.122, "birefringence_at_589_nm": 0.134, "abbe_number": 34, "onset_of_direct_absorption_at_1_per_μm_eV": 5.29, "onset_above_band_gap_eV": 0.1, "onset_of_direct_absorption_at_10_per_μm_eV": 5.44, "direct_absorption_at_589_nm_per_μm": 0, "efficiency_of_an_ideal_solar_cell_0.5_μm_thick_by_direct_absorption_percent": 0.0}, "ground_state": {"method": "r²SCAN", "program": "dft", "energy_above_hull_meV_per_atom": 0, "magnetic_order": "none"}, "notes_on_the_results": {"notes": ["Every transition is moved up by 0.94 eV, which makes the least direct gap 5.26 eV, as in HSE06. The band gap in HSE06 is 5.18 eV, and without phonons nothing is absorbed between the two.", "The transition across r²SCAN's least direct gap, at Γ, is weak: its Kane energy 2|p|²/m is 0.26 eV, as a mean over polarisations. The first transition at that point whose mean Kane energy is 1 eV or more lies 0.28 eV higher.", "Some polarisation reaches 1 per μm at 5.27 eV, and at 5.49 eV all of them do, a spread of 0.22 eV. The first polarisation lies nearly perpendicular to the ac plane and the last at 23° from c, 85° apart.", "Up to 12 eV, the mean ε₂, smoothed by 0.1 eV, has peaks of 3.1 at 6.0 eV and 3.4 at 7.9 eV.", "The onsets share the error of HSE06's gap. In our tests on crystals other than halides to which it gave 4 to 6 eV, HSE06 missed 14 measured band gaps by 0.4 eV on average, nearly always too narrow, and 28 edges of absorption by as much, either way.", "The remaining notes are on the crystal's structure and ground state.", "The crystal's relaxation began in space group P1 with 26 atoms in the primitive cell, and ended within 0.03 Å of the higher symmetry of space group P-1."]}, "run_times": {"this_property": ["HSE06 single point with band energies (26 atoms, 12 k-points, bands at 7 k-points): 17 s on 16 vCPUs (AMD EPYC).", "r²SCAN single point with independent-particle optics (26 atoms, 48 k-points, 216 bands, k·p interpolation between the k-points): 35 s on 16 vCPUs (AMD EPYC).", "r²SCAN single point with independent-particle optics (26 atoms, 48 k-points, 1 k-point for the optics, 60 empty bands): 29 s on 16 vCPUs (Intel Xeon).", "Together these used 22 vCPU-minutes."]}}